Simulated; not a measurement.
{"formula": "Mg4Pt2AlSi", "space_group": "P-6m2", "property": "relaxed structure and formation energy", "method": {"name": "r²SCAN", "program": "dft", "known_error": "On alloys and other crystals with few anions or none in our tests, it missed measured formation enthalpies by 0.05 eV per atom and volumes by 1.5% on average. Its competing phases and elements may have used one too. Put on one zero, their energies agreed within 0.13 meV per atom in nine of ten, but about one magnetic run in fifty ended in another state."}, "notes": ["A learned potential took the relaxation's first steps, and DFT finished it. No distortion of lower symmetry was looked for, except any that an order of spins or orbitals brings, so the crystal may be unstable against one.", "The values with spin–orbit coupling rest on a further run, with no atom moved. All the others leave it out.", "The hull is built from a list of measured and predicted phases of these elements, in the same method. Most of those were relaxed by a learned potential and then loosely by DFT, which in a few left the potential's cell as it was.", "In our tests the cohesive energies of 22 transition metals missed by 0.4 eV per atom on average, and a compound carries its elements' errors in proportion.", "The states at the Fermi level are averaged over about 0.1 eV.", "A label such as Mg1 counts that element's sites, in the structure's order.", "The formation energy is relative to hcp Mg, fcc Pt, fcc Al and diamond Si.", "Our list of phases has no other structure of this formula, so none was compared."], "values": {"formation_energy_eV_per_atom": -0.724, "energy_above_hull_meV_per_atom": 0, "cohesive_energy_eV_per_atom": 4.03, "band_gap_eV": 0.0, "states_at_fermi_level_per_eV_per_atom": 0.15, "unenhanced_sommerfeld_coefficient_mJ_per_K2_per_mol_of_atoms": 0.36, "density_g_per_cm3": 6.52, "volume_Å3_per_atom": 17.27, "magnetic_order": "none", "formation_energy_with_spin_orbit_eV_per_atom": -0.716, "band_gap_with_spin_orbit_eV": 0.0, "states_at_fermi_level_with_spin_orbit_per_eV_per_atom": 0.16, "dimensions_of_bonding": 3, "is_polar": false, "nearest_neighbours_Å": {"Pt–Al": 2.49, "Pt–Si": 2.49, "Mg–Mg": 2.81, "Mg–Pt": 2.84}, "neighbours": {"Mg1": "4 Pt (1 at 2.84 and 3 at 2.88 Å), 4 Mg (3 at 2.87 and 1 at 2.90 Å) and 3 Si at 2.88 Å", "Mg2": "4 Mg (1 at 2.81 and 3 at 2.87 Å), 4 Pt (3 at 2.86 and 1 at 2.88 Å) and 3 Al at 2.86 Å", "Pt1": "3 Al at 2.49 Å and 8 Mg (2 at 2.84 and 6 at 2.86 Å)", "Pt2": "3 Si at 2.49 Å and 8 Mg at 2.88 Å", "Al": "3 Pt at 2.49 Å and 6 Mg at 2.86 Å", "Si": "3 Pt at 2.49 Å and 6 Mg at 2.88 Å"}, "lowest_mixture_of_other_formulas": [{"formula": "Mg2PtAl", "space_group": "P6_3/mmc", "share_of_atoms": 0.5, "formation_energy_eV_per_atom": -0.759, "structure_is_from": "OQMD"}, {"formula": "Mg2PtSi", "space_group": "P6_3/mmc", "share_of_atoms": 0.5, "formation_energy_eV_per_atom": -0.663, "structure_is_from": "the Materials Project"}], "energy_above_that_mixture_meV_per_atom": -13}, "structure": {"cell": {"a": 4.312, "c": 8.58}, "sites": [["Mg", "2g", 0, 0, 0.3307], ["Mg", "2h", "1/3", "2/3", 0.1638], ["Pt", "1a", 0, 0, 0], ["Pt", "1d", "1/3", "2/3", 0.5], ["Al", "1e", "2/3", "1/3", 0], ["Si", "1f", "2/3", "1/3", 0.5]], "relaxed_in": "r²SCAN", "before_relaxation": {"source": "a calculated one from the Open Quantum Materials Database", "space_group": "P-6m2", "cell": {"a": 4.34, "c": 8.598}, "sites": [["Mg", "2g", 0, 0, 0.3301], ["Mg", "2h", "1/3", "2/3", 0.1649], ["Pt", "1a", 0, 0, 0], ["Pt", "1d", "1/3", "2/3", 0.5], ["Al", "1e", "2/3", "1/3", 0], ["Si", "1f", "2/3", "1/3", 0.5]]}}, "notes_on_the_results": {"notes": ["The relaxed crystal is itself among the listed phases, one from OQMD.", "No moments survive from a start with parallel spins."]}, "run_times": {"relaxation_and_ground_state": ["The learned potential PET-MAD, first guess at the structure, which DFT may not use (8 atoms): 12 s on 4 vCPUs (AMD EPYC).", "r²SCAN single point, 4 runs (8 atoms): from 11 s (256 k-points, light settings) to 25 s (864 k-points) on 4 vCPUs (AMD EPYC), summing to 68 s.", "r²SCAN relaxation (8 atoms, 405 k-points, 5 steps): 21 s on 4 vCPUs (AMD EPYC).", "r²SCAN relaxation (8 atoms, 864 k-points, 5 steps): 12 s on 16 vCPUs (AMD EPYC).", "r²SCAN single point with band energies (8 atoms, 405 k-points, bands at 147 k-points): 31 s on 4 vCPUs (AMD EPYC).", "r²SCAN single point with density of states (8 atoms, 196 k-points, 1,568-point k-mesh for the density of states): 21 s on 4 vCPUs (AMD EPYC).", "r²SCAN+SOC single point with density of states (8 atoms, 196 k-points, 1,568-point k-mesh for the density of states): 19 s on 16 vCPUs (AMD EPYC).", "Together these used 18 vCPU-minutes."]}}